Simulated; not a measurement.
{"formula": "Y2Be2GeO7", "space_group": "P-42_1m", "property": "Seebeck coefficient against doping and temperature", "of": {"carriers": "electrons"}, "method": {"name": "Boltzmann equation at a constant relaxation time, on HSE06's bands with spin–orbit coupling, as our own script fitted them to its levels and r²SCAN's", "program": "The DFT code and BoltzTraP2 26.3.1", "known_error": "In our only tests with gaps over 1 eV in r²SCAN, on three oxides and TiCoSb, whose gaps reach 2.2 eV, it fell short of all 14 measured coefficients, typically by a third."}, "notes": ["BoltzTraP2 interpolated the bands from 71 k-points that symmetry leaves distinct, and misses further points near the edges by about 2 meV.", "Each mass is that of one parabolic band with as many electrons and the same conductivity or Seebeck coefficient.", "The values without an axis are for grains of all orientations side by side.", "While one sign of carrier conducts, the coefficient depends on how the relaxation time changes with energy, and not on its length. The second set of values has scattering in proportion to the density of states, which in doped crystals missed measurements by more, nearly always falling short, and sometimes had the wrong sign.", "The highest power factor is sought among the dopings of 10¹⁷ to 10²¹ per cm³ that give the coefficient the carriers' own sign, and leave the Fermi level within 0.5 eV of the gap.", "Doping only moves the Fermi level in the static crystal's bands, which is crude at 10²¹ per cm³. Phonon drag and polarons are left out, and whether the crystal can be so doped or so heated isn't calculated.", "The remaining notes are on the crystal's structure and ground state.", "The gap in r²SCAN is typically 20 to 30% too narrow, by our tests."], "caution": "Some of these results are doubtful; see the notes after them.", "structure": {"cell": {"a": 7.393, "c": 4.785}, "sites": [["Y", "4e", 0.1585, 0.6585, 0.4949], ["Be", "4e", 0.3648, 0.8648, 0.0479], ["Ge", "2a", 0, 0, 0], ["O", "2c", 0, 0.5, 0.8138], ["O", "4e", 0.3577, 0.8577, 0.7182], ["O", "8f", 0.0814, 0.1711, 0.7842]], "relaxed_in": "r²SCAN", "starting_structure": "a measured one from the Crystallography Open Database"}, "values": {"net_doping_per_cm3": [1e+18, 1e+19, 1e+20, 1e+21], "seebeck_coefficient_microvolt_per_K": {"300 K": [-407, -216, -71, null], "600 K": [-498, -302, -128, null], "900 K": [-552, -355, -170, null]}, "seebeck_coefficient_with_scattering_by_density_of_states_microvolt_per_K": {"300 K": [-356, -170, -43, null], "600 K": [-445, -251, -85, null], "900 K": [-496, -300, -119, null]}, "seebeck_coefficient_by_axis_microvolt_per_K": {"a": {"300 K": [-407, -216, -71, null], "600 K": [-498, -303, -129, null], "900 K": [-553, -356, -171, null]}, "c": {"300 K": [-406, -216, -70, null], "600 K": [-497, -301, -126, null], "900 K": [-550, -353, -169, null]}}, "conductivity_over_relaxation_time_1e18_per_ohm_m_s": {"300 K": [0.054, 0.53, 5.0, null], "600 K": [0.051, 0.51, 4.8, null], "900 K": [0.048, 0.47, 4.5, null]}, "conductivity_over_relaxation_time_by_axis_1e18_per_ohm_m_s": {"a": {"300 K": [0.059, 0.58, 5.4, null], "600 K": [0.055, 0.55, 5.2, null], "900 K": [0.052, 0.52, 4.9, null]}, "c": {"300 K": [0.044, 0.44, 4.1, null], "600 K": [0.042, 0.42, 3.9, null], "900 K": [0.039, 0.39, 3.6, null]}}, "fermi_level_above_the_conduction_band_bottom_eV": {"300 K": [-0.06, 0.01, 0.14, null], "600 K": [-0.17, -0.05, 0.13, null], "900 K": [-0.31, -0.12, 0.1, null]}, "conductivity_mass_in_electron_masses": {"300 K": [0.52, 0.53, 0.57, null], "600 K": [0.55, 0.56, 0.59, null], "900 K": [0.59, 0.59, 0.63, null]}, "seebeck_mass_in_electron_masses": {"300 K": [0.51, 0.51, 0.52, null], "600 K": [0.52, 0.52, 0.53, null], "900 K": [0.52, 0.53, 0.53, null]}, "highest_power_factor_over_relaxation_time_1e10_W_per_m_K2_s": {"300 K": 2.9, "600 K": 7.8, "900 K": 13}, "doping_at_that_power_factor_per_cm3": {"300 K": 3e+19, "600 K": 8e+19, "900 K": 1e+20}, "seebeck_coefficient_at_that_power_factor_microvolt_per_K": {"300 K": -130, "600 K": -140, "900 K": -149}, "gap_of_these_bands_eV": 6.43}, "ground_state": {"method": "r²SCAN", "program": "dft", "energy_above_hull_meV_per_atom": 0, "magnetic_order": "none"}, "notes_on_the_results": {"notes": ["The bands are r²SCAN's, corrected by a fit to HSE06's own levels at 37 k-points. Near the edges the fit misses a point that is left out of it by about 3 meV, on average.", "The bands have a gap of 6.43 eV, against a gap of 5.37 eV in r²SCAN with spin–orbit coupling.", "Within 0.3 eV of their bottom, the conduction bands have minima at Γ (one valley).", "A null Seebeck coefficient at one doping is where the Fermi level would lie over 0.5 eV beyond the gap, which wasn't calculated."]}, "run_times": {"this_property": ["r²SCAN+SOC single point with band energies, 4 runs (24 atoms, 45 k-points): from 14 s (bands at 7 k-points) to 44 s (bands at 56 k-points) on 16 vCPUs (AMD EPYC), summing to 1.7 min.", "Gaussian-process model of a hybrid's correction to the bands, 3 runs: 1 to 2 s each on 4 vCPUs (AMD EPYC), summing to 5 s.", "HSE06+SOC single point with band energies, 3 runs (24 atoms, 16 k-points, light settings): from 2.3 min (bands at 12 k-points) to 3.4 min (bands at 9 k-points) on 16 vCPUs (AMD EPYC), summing to 8.9 min.", "BoltzTraP2, band interpolation and Boltzmann transport (24 atoms, 36 bands, 71 irreducible k-points): 7 s on 4 vCPUs (AMD EPYC).", "BoltzTraP2, band interpolation and search for valleys (24 atoms, 36 bands, 71 irreducible k-points): 2 s on 4 vCPUs (AMD EPYC).", "Together these used 2.8 vCPU-hours."]}}